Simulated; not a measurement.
{"formula": "AgCd2GaSe2S2", "space_group": "Pm", "property": "electric field gradients and quadrupole couplings", "method": {"name": "r²SCAN+rVV10", "program": "dft", "known_error": "In our tests on 74 crystals, 83 quadrupole couplings of various elements lay typically 10% from the measured ones, and within 25% four times in five, though small ones can be far off."}, "notes": ["The gradients are for atoms at rest. Vzz is the tensor's principal value of largest size. A coupling is the size of eQVzz/h, for the isotope's tabulated quadrupole moment Q (Stone, IAEA, INDC(NDS)-0833, 2021). A site's number counts its element's sites in the structure's order.", "The remaining notes are on the crystal's structure and ground state.", "r²SCAN+rVV10 puts Cu's and Ag's filled d levels too high, so such a compound's gap is typically 0.6 to 1.1 eV too narrow, and can close."], "values": {"sites": {"Ag": {"Vzz_1e21_V_per_m2": 8.47, "asymmetry": 0.7}, "Cd1": {"Vzz_1e21_V_per_m2": -8.6, "asymmetry": 0.45}, "Cd2": {"Vzz_1e21_V_per_m2": -11.0, "asymmetry": 0.56}, "Ga": {"Vzz_1e21_V_per_m2": -5.67, "asymmetry": 0.36, "Vzz_axis": "at 34° to its shortest bond (to Se)", "isotope": "69Ga", "quadrupole_coupling_size_MHz": 23.5, "highest_NQR_line_MHz": 12.0}, "Se1": {"Vzz_1e21_V_per_m2": 19.4, "asymmetry": 0.1}, "Se2": {"Vzz_1e21_V_per_m2": 20.8, "asymmetry": 0.16}, "S1": {"Vzz_1e21_V_per_m2": 7.36, "asymmetry": 0.56, "isotope": "33S", "quadrupole_coupling_size_MHz": 12.4, "highest_NQR_line_MHz": 6.49}, "S2": {"Vzz_1e21_V_per_m2": 4.58, "asymmetry": 0.76, "isotope": "33S", "quadrupole_coupling_size_MHz": 7.68, "highest_NQR_line_MHz": 4.19}}}, "structure": {"cell": {"a": 6.802, "b": 4.057, "c": 7.253, "beta": 91.28}, "sites": [["Ag", "1a", 0, 0, 0], ["Cd", "1b", 0.0036, 0.5, 0.478], ["Cd", "1b", 0.5336, 0.5, 0.1313], ["Ga", "1a", 0.5109, 0, 0.6379], ["Se", "1a", 0.377, 0, 0.9408], ["Se", "1a", 0.8592, 0, 0.6602], ["S", "1b", 0.3934, 0.5, 0.4826], ["S", "1b", 0.8923, 0.5, 0.1574]], "relaxed_in": "r²SCAN+rVV10", "starting_structure": "a calculated one from the Materials Project"}, "ground_state": {"method": "r²SCAN+rVV10", "program": "dft", "energy_above_hull_meV_per_atom": 114, "magnetic_order": "none"}, "notes_on_the_results": {"notes": ["By Löwdin's projections, Ga's p orbital along the axis of Vzz holds 0.59 electrons, and the two across it 0.53 each on average. These counts move charge from anions to cations, so they compare only between sites with like neighbours, and to about 0.03 electron. In our tests an imbalance of under 0.2 electron followed the gradient poorly.", "At Ag, Cd1, Cd2, Se1, Se2, S1 and S2, a coarser mesh of k-points may change the gradient by up to a quarter, or by 0.04 × 10²¹ V/m² where it is small.", "The remaining notes are on the crystal's structure and ground state.", "Another structure of this formula, one from the Materials Project in space group Cm, lies 30 meV per atom below the crystal."]}, "run_times": {"this_property": ["r²SCAN+rVV10 single point with electric field gradients, 2 runs (8 atoms): 30 s (924 k-points) and 64 s (1,920 k-points) on 16 vCPUs (AMD EPYC).", "r²SCAN+rVV10 single point (8 atoms, 450 k-points): 25 s on 16 vCPUs (AMD EPYC).", "Together these used 32 vCPU-minutes."]}}